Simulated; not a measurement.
{"formula": "BaLa2VO5", "space_group": "Immm", "property": "refractive index and optical absorption", "method": {"name": "r²SCAN+U by independent particles, moved to HSE06's gap, without excitons, local fields, phonons or spin–orbit coupling", "program": "dft", "known_error": "We have no test on magnets, and in our tests on 54 other crystals with direct gaps over 1.2 eV, it missed the refractive index measured below the gap by 3% on average."}, "notes": ["HSE06 can hold up moments and open a false gap in a compound that is really a metal, as many with one d electron or a mixed valence are.", "The onsets share the error of HSE06's gap. In our tests on seven magnetic oxides of Ti or V, HSE06's gap was 0.9 to 2.2 eV wider than the measured one.", "The remaining notes are on the crystal's structure and ground state.", "In our tests on oxides, the gap in r²SCAN with a U missed measured ones by 0.5 eV on average, and was about as often too wide as too narrow.", "r²SCAN+U can choose the wrong magnetic order, or give one to a crystal that really has none."], "caution": "Some of these results are doubtful; see the notes after them.", "values": {"refractive_index_at_long_wavelengths": 2.35, "electronic_permittivity": 5.54, "refractive_index_at_589_nm": 2.23, "refractive_index_at_589_nm_by_polarisation": {"along a": 2.29, "along b": 2.04, "along c": 2.4}, "birefringence_at_long_wavelengths": 0.227, "birefringence_at_589_nm": 0.362, "abbe_number": null, "onset_of_direct_absorption_at_1_per_μm_eV": 1.13, "onset_above_band_gap_eV": 0.14, "onset_of_direct_absorption_at_10_per_μm_eV": 1.83, "direct_absorption_at_589_nm_per_μm": 15, "efficiency_of_an_ideal_solar_cell_0.5_μm_thick_by_direct_absorption_percent": 27.2}, "structure": {"cell": {"a": 3.982, "b": 6.013, "c": 11.776}, "sites": [["Ba", "2a", 0, 0, 0], ["La", "4j", 0.5, 0, 0.2957], ["V", "2c", 0.5, 0.5, 0], ["O", "2d", 0.5, 0, 0.5], ["O", "8l", 0, 0.2391, 0.3593]], "relaxed_in": "r²SCAN+U (U = 1 eV on V)", "starting_structure": "a calculated one from the Open Quantum Materials Database"}, "ground_state": {"method": "r²SCAN+U", "program": "dft", "energy_above_hull_meV_per_atom": 24, "magnetic_order": "antiferromagnetic"}, "notes_on_the_results": {"notes": ["Every transition is moved up by 0.69 eV, which makes the least direct gap 1.07 eV, as in HSE06. The band gap in HSE06 is 0.99 eV, and without phonons nothing is absorbed between the two.", "The transition across r²SCAN+U's least direct gap is forbidden or nearly so: its Kane energy 2|p|²/m is under 0.01 eV. No transition at that point up to 3.0 eV higher has a mean Kane energy of 1 eV.", "Some polarisation reaches 1 per μm at 1.09 eV, and at 1.25 eV all of them do, a spread of 0.15 eV. By axis, it is first reached at 1.24 eV along a, 1.09 eV along b and 1.24 eV along c.", "Up to 8 eV, the mean ε₂, smoothed by 0.1 eV, has peaks of 2.9 at 2.0 eV, 0.80 at 3.0 eV, 2.1 at 3.8 eV and 1.7 at 5.0 eV.", "Light of 589 nm lies above the direct gap, so the index there is the real part of a complex one, which we haven't tested and which can change fast with the wavelength. The mean index doesn't rise from 656 nm to 486, where it is 2.45 and 1.95, so it has no Abbe number.", "Sunlight (AM1.5G) offers 48.8 mA/cm² above the band gap of 0.99 eV, of which a film 500 nm thick on a mirror, with no reflection at its front, absorbs 42.3 by direct transitions. With only the radiative loss of a perfect absorber with that gap, a film's efficiency would be 27.2%. That is as uncertain as the absorption near the edge.", "The shift exceeds the gap that it corrects, so the strength of the absorption near the edge is uncertain. Where that absorption is strong, the index is uncertain too, even at long wavelengths. In a magnet one shift for all transitions is crude, and those within an ion's own shell, which colour many such crystals, are missing. r²SCAN+U misplaces the f levels of La, so the transitions from or to them are unreliable.", "The order of its spins splits polarisations that the given structure makes alike, so the spread of the onsets is unsure, and the birefringence may owe something to that order.", "The remaining notes are on the crystal's structure and ground state.", "The lowest calculated mixture of competing phases rests on the fitted energy of V, with which that metal's compounds are usually off by 0.1 eV for each of its atoms, and seldom by over 0.3. Alloys and other metal-rich compounds of V are left out in r²SCAN+U, and one of them might lower the mixture."]}, "run_times": {"this_property": ["HSE06 single point with band energies (18 atoms, 3×3×3 k-mesh, bands at 5 k-points, spin-polarised): 32 s on 16 vCPUs (AMD EPYC).", "PBEsol+U single point (18 atoms, 8 k-points, spin-polarised): 9 s on 4 vCPUs (AMD EPYC).", "HSE06 single point (18 atoms, 3×3×3 k-mesh, spin-polarised): 28 s on 16 vCPUs (AMD EPYC).", "r²SCAN+U single point with independent-particle optics (18 atoms, 240 k-points, 202 bands, k·p interpolation between the k-points, spin-polarised): 2.5 min on 16 vCPUs (AMD EPYC).", "r²SCAN+U single point with independent-particle optics (18 atoms, 240 k-points, 1 k-point for the optics, 90 empty bands, spin-polarised): 48 s on 16 vCPUs (AMD EPYC).", "Together these used 70 vCPU-minutes."]}}